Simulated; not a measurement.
{"formula": "LiAl3", "space_group": "Pm-3m", "property": "the elastic constants, and the bulk, shear and Young's moduli, in a hybrid", "method": {"name": "small strains in a hybrid, starting from the crystal as relaxed in HSEsol", "program": "dft", "run_in": "HSEsol", "as_run": ["The DFT code strained the relaxed crystal in HSEsol. Its stresses are corrected for a coarse k-mesh by runs of r²SCAN. r²SCAN has next to no gap there, so that correction is rough."], "in_general": "The crystal is strained slightly along each independent direction, in the hybrid that relaxed it and its own magnetic order. Each cell's atoms are relaxed on a coarse k-mesh, and r²SCAN's change of stress on a fine one corrects for that, except in a magnetic or correlated insulator, or where a strain nearly closes r²SCAN's gap. The moduli are Hill's means at 0 K. The DFT code relaxes the crystal and each strained cell's atoms, and gives the stresses. Our own scripts combine them and fit the constants.", "caveats": ["Those differ slightly, which adds to the error of any difference between the runs, and can by itself fail a check."]}, "caution": "Some of these results are doubtful; see the notes after them.", "values": {"bulk_modulus_in_GPa": 69, "shear_modulus_in_GPa": 48, "Young's_modulus_in_GPa": 118}, "structure": {"cell": {"a": 4}, "sites": [["Li", "1a", 0, 0, 0], ["Al", "3c", 0, 0.5, 0.5]], "relaxed_in": "HSEsol", "starting_structure": "a calculated one from the Materials Project"}, "notes_on_the_results": {"notes": ["The DFT code strained the relaxed crystal in HSEsol. Its stresses are corrected for a coarse k-mesh by runs of r²SCAN. r²SCAN has next to no gap there, so that correction is rough.", "Elastic constants in GPa (atoms relaxed under strains of about 2%): C₁₁ = 151, C₁₂ = 28.6, C₄₄ = 41.4.", "A polycrystal, by Hill's mean: bulk modulus 69.3 GPa, shear modulus 48.4 GPa, Young's modulus 118 GPa, Poisson's ratio 0.22.", "With 686 k-points on the coarse mesh in place of 500, the bulk and shear moduli are 69.1 and 50.8 GPa, and single strains' stiffnesses move by up to 8%.", "Held at the hybrid's lattice and not its own, and with its atoms relaxed, r²SCAN gives a bulk modulus of 69.9 GPa and a shear modulus of 50.1 GPa."], "on_the_method": {"caveats": ["With 686 k-points on the coarse mesh in place of 500, the bulk and shear moduli are 69.1 and 50.8 GPa, and single strains' stiffnesses move by up to 8%."]}}, "run_times": {"this_calculation": ["r²SCAN relaxation in a fixed cell for the elastic constants, 3 runs (4 atoms, 18×18×18 k-mesh, 1 step): 2 to 9 s each on 16 vCPUs, summing to 16 s.", "HSEsol relaxation in a fixed cell for the elastic constants, 2 runs (4 atoms, 500 k-points, 1 step): 17 to 19 s each on 16 vCPUs (AMD EPYC).", "r²SCAN single point for the elastic constants, 4 runs (4 atoms): from 4 s (500 k-points) to 5 s (686 k-points) on 4 vCPUs (AMD EPYC), summing to 18 s.", "r²SCAN single point for the elastic constants, 2 runs (4 atoms, 18×18×18 k-mesh): 2 to 3 s each on 16 vCPUs (AMD EPYC).", "HSEsol single point for the elastic constants, 2 runs (4 atoms, 686 k-points): 20 to 46 s each on 16 vCPUs (AMD EPYC).", "Together these used 34 vCPU-minutes."]}}